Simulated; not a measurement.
{"material": "amorphous Hf₀.₉La₀.₁O₁.₉₅ on 4H-SiC", "family": "amorphous insulators on GaN and silicon carbide", "design": {"channel": "4H-SiC", "host": "Hf", "guest": "La", "share": 0.1, "nitrogen": 0}, "what": "one cell of amorphous Hf₀.₉La₀.₁O₁.₉₅", "formula": "Hf32La4O70", "method": "Quenched from the melt with the learned potential PET-MAD, which also gave the vibrations, and relaxed with its cell in r²SCAN (our DFT code). The gap with vibrations is from one snapshot, so its difference from the gap at rest is noisy. A gap is at Γ. It passes over one filled level for every 20 anions, and up to as many empty ones that are spread over fewer than ten atoms. The optical permittivity is from r²SCAN in VASP.", "check_against_measurements": {"summary": "Barriers for holes were compared with 18 photoemission values from three groups, mostly of simple oxides on GaN. A change of insulator within one group's values was 0.63 eV off, against 1.03 eV for predicting no change, but among the metal oxides alone it was hardly better than predicting no change. Barriers for electrons failed the same check (1.6 eV off, no better than no change), and oxynitrides, the interface's own dipole and the other properties are unchecked.", "properties": {"barrier for holes": {"bar": "missed, with an error in a change of 0.63 eV, where 0.5 was allowed and predicting no change gives 1.03", "least_change_taken_as_resolved": "0.65 eV"}}, "failed": {"barrier for electrons": "an error in a change of 1.63 eV, against a bar of 0.50 and 1.60 for predicting no change"}}, "known_limit": "Against 12 measured cases on GaN and SiC, ten of this method's conduction edges were within about 0.8 eV, as often high as low. MgO's was about 3 eV too low, and that of an oxide of Al and Ti 1.5 eV too high. So a change in the barrier for electrons between insulators was no better than predicting none.", "caveats": ["By our own rule, a cell is partly crystallised if its cations' strongest Bragg peak is over half a perfect crystal's. Glassy ones have 0.15 to 0.4 of it, and some lie between.", "The hybrid's gaps of these glasses can miss those of real films by about 2 eV either way. Silica's is 9.9 eV against a measured 8.9 (Afanas'ev and Stesmans, 2000), and MgO's barriers on GaN are 2.3 eV for holes and 0.1 for electrons, against a measured 1.2 and 2.8 (Supardan and colleagues, 2019)."], "quench_ps": 13.8, "partly_crystallised": false, "density_g_cm3": 8.767, "optical_permittivity_zz": 4.147, "gap_ev": {"r2scan": 4.415, "hse06": 5.508, "dielectric_dependent_pbe0": 6.188, "dielectric_dependent_pbe0_with_vibrations": 5.973}, "cations": {"Hf": {"anions_around": 6.562, "median_bond_angstrom": 2.102}, "La": {"anions_around": 7.75, "median_bond_angstrom": 2.48}}, "largest_force_left_ev_angstrom": 0.039, "structure_from_learned_potential": {"lattice_angstrom": [[11.188, 0.0, 0.0], [0.0, 11.188, 0.0], [0.0, 0.0, 11.188]], "sites_fractional": [["O", 0.4635, 0.0075, 0.8959], ["La", 0.5843, 0.8872, 0.0959], ["O", 0.1423, 0.5525, 0.3804], ["O", 0.0381, 0.3747, 0.5643], ["Hf", 0.3337, 0.5795, 0.3108], ["Hf", 0.9152, 0.8908, 0.3517], ["Hf", 0.7998, 0.3626, 0.2128], ["Hf", 0.7044, 0.0883, 0.4259], ["Hf", 0.1354, 0.5291, 0.5751], ["Hf", 0.8634, 0.4254, 0.5232], ["O", 0.524, 0.6864, 0.9744], ["O", 0.2321, 0.262, 0.7266], ["O", 0.3809, 0.4954, 0.9851], ["O", 0.7695, 0.7219, 0.6935], ["O", 0.1354, 0.0187, 0.2554], ["O", 0.3666, 0.8881, 0.5743], ["O", 0.7377, 0.7413, 0.1447], ["Hf", 0.953, 0.7351, 0.6761], ["O", 0.1839, 0.2364, 0.1602], ["O", 0.0147, 0.5002, 0.1517], ["O", 0.528, 0.6038, 0.7238], ["O", 0.1865, 0.3727, 0.9538], ["O", 0.582, 0.8559, 0.7306], ["Hf", 0.1563, 0.231, 0.5639], ["O", 0.0345, 0.9124, 0.7216], ["O", 0.9819, 0.7267, 0.8534], ["O", 0.8783, 0.9347, 0.182], ["O", 0.3415, 0.9738, 0.3345], ["O", 0.707, 0.2251, 0.2791], ["O", 0.129, 0.2446, 0.3825], ["O", 0.1412, 0.1244, 0.9262], ["O", 0.2703, 0.3991, 0.542], ["Hf", 0.5764, 0.4954, 0.0468], ["Hf", 0.084, 0.3662, 0.255], ["Hf", 0.1956, 0.8937, 0.6153], ["O", 0.1786, 0.5185, 0.7455], ["O", 0.7265, 0.5329, 0.455], ["O", 0.5741, 0.2068, 0.4843], ["O", 0.22, 0.6773, 0.1785], ["Hf", 0.942, 0.0402, 0.6038], ["O", 0.3827, 0.8418, 0.1102], ["Hf", 0.0364, 0.6471, 0.2562], ["O", 0.1893, 0.9335, 0.0445], ["O", 0.8998, 0.0599, 0.422], ["O", 0.4062, 0.2639, 0.3021], ["O", 0.5062, 0.3379, 0.11], ["O", 0.0121, 0.1795, 0.6895], ["Hf", 0.6974, 0.6689, 0.3034], ["Hf", 0.2623, 0.1378, 0.3078], ["O", 0.7241, 0.2231, 0.8145], ["La", 0.0711, 0.5551, 0.9496], ["Hf", 0.8658, 0.8165, 0.039], ["Hf", 0.7711, 0.3948, 0.865], ["O", 0.6834, 0.5136, 0.2075], ["O", 0.9481, 0.2725, 0.1694], ["Hf", 0.236, 0.8631, 0.2335], ["Hf", 0.4754, 0.875, 0.4056], ["O", 0.451, 0.5844, 0.1774], ["Hf", 0.7028, 0.8563, 0.5822], ["O", 0.7361, 0.8977, 0.401], ["O", 0.2536, 0.4411, 0.2138], ["Hf", 0.559, 0.1914, 0.9024], ["La", 0.3662, 0.4265, 0.7822], ["O", 0.5691, 0.378, 0.8855], ["O", 0.3722, 0.111, 0.135], ["O", 0.8778, 0.7034, 0.3318], ["Hf", 0.543, 0.1796, 0.2033], ["Hf", 0.4602, 0.9767, 0.7069], ["O", 0.5235, 0.1476, 0.7233], ["O", 0.7955, 0.2552, 0.5235], ["Hf", 0.4225, 0.315, 0.475], ["O", 0.9536, 0.5751, 0.5964], ["O", 0.0825, 0.8113, 0.3289], ["Hf", 0.3527, 0.678, 0.0409], ["Hf", 0.3202, 0.3379, 0.0792], ["O", 0.5721, 0.0289, 0.2998], ["Hf", 0.0945, 0.2667, 0.8354], ["Hf", 0.5826, 0.5524, 0.5628], ["Hf", 0.1111, 0.8644, 0.8918], ["O", 0.6135, 0.1114, 0.0531], ["O", 0.2188, 0.7156, 0.9248], ["O", 0.7433, 0.3651, 0.0424], ["O", 0.9509, 0.3824, 0.8656], ["Hf", 0.3099, 0.0568, 0.9739], ["O", 0.7405, 0.4258, 0.6759], ["O", 0.9154, 0.4182, 0.3486], ["Hf", 0.6588, 0.2564, 0.6428], ["O", 0.1205, 0.0358, 0.5365], ["O", 0.5182, 0.38, 0.6206], ["O", 0.56, 0.7824, 0.2784], ["O", 0.2637, 0.9401, 0.7822], ["Hf", 0.6402, 0.705, 0.8327], ["O", 0.5934, 0.7282, 0.4988], ["O", 0.7591, 0.0409, 0.6138], ["O", 0.7222, 0.8348, 0.9308], ["O", 0.8999, 0.8566, 0.5496], ["O", 0.457, 0.5074, 0.4324], ["O", 0.3779, 0.2284, 0.929], ["O", 0.3167, 0.1696, 0.4942], ["La", 0.0156, 0.0876, 0.1051], ["O", 0.0046, 0.7202, 0.09], ["O", 0.1314, 0.7261, 0.6035], ["O", 0.5647, 0.9761, 0.5336], ["O", 0.7179, 0.5623, 0.9172], ["O", 0.3347, 0.7517, 0.3654], ["O", 0.9639, 0.9449, 0.9581]]}, "structure_after_r2scan": {"lattice_angstrom": [[11.152, 0.071, 0.011], [0.071, 11.179, -0.013], [0.011, -0.013, 11.223]], "sites_fractional": [["O", 0.4622, 0.0065, 0.8953], ["La", 0.5827, 0.8876, 0.0985], ["O", 0.1436, 0.5541, 0.3813], ["O", 0.0383, 0.3751, 0.5651], ["Hf", 0.334, 0.5785, 0.3107], ["Hf", 0.9137, 0.8895, 0.3519], ["Hf", 0.7997, 0.3624, 0.2126], ["Hf", 0.7029, 0.0877, 0.423], ["Hf", 0.1346, 0.5296, 0.5742], ["Hf", 0.8641, 0.4254, 0.523], ["O", 0.5235, 0.6863, 0.975], ["O", 0.2324, 0.261, 0.7257], ["O", 0.3796, 0.4965, 0.984], ["O", 0.7693, 0.7236, 0.6951], ["O", 0.1382, 0.0207, 0.2558], ["O", 0.3657, 0.8851, 0.5751], ["O", 0.7392, 0.7426, 0.1467], ["Hf", 0.9519, 0.736, 0.6758], ["O", 0.1871, 0.2358, 0.1584], ["O", 0.0159, 0.5006, 0.1525], ["O", 0.5277, 0.6049, 0.7241], ["O", 0.1863, 0.3736, 0.9508], ["O", 0.5805, 0.857, 0.7315], ["Hf", 0.1564, 0.2302, 0.5638], ["O", 0.0325, 0.9131, 0.7205], ["O", 0.9808, 0.7284, 0.853], ["O", 0.8776, 0.9355, 0.1828], ["O", 0.3435, 0.9729, 0.3347], ["O", 0.7066, 0.2267, 0.2788], ["O", 0.1318, 0.2467, 0.3826], ["O", 0.1408, 0.1241, 0.926], ["O", 0.2708, 0.3994, 0.5432], ["Hf", 0.5772, 0.4951, 0.047], ["Hf", 0.084, 0.3642, 0.2537], ["Hf", 0.1946, 0.8922, 0.6149], ["O", 0.1785, 0.5209, 0.7443], ["O", 0.7266, 0.5338, 0.455], ["O", 0.5759, 0.2067, 0.4854], ["O", 0.2207, 0.6773, 0.1792], ["Hf", 0.9401, 0.0414, 0.6034], ["O", 0.3807, 0.8419, 0.1098], ["Hf", 0.0385, 0.6477, 0.2556], ["O", 0.1875, 0.9345, 0.0444], ["O", 0.898, 0.0586, 0.4215], ["O", 0.4086, 0.2629, 0.3036], ["O", 0.5058, 0.3383, 0.1092], ["O", 0.0121, 0.1793, 0.6894], ["Hf", 0.6984, 0.6688, 0.3034], ["Hf", 0.2657, 0.1376, 0.3081], ["O", 0.7259, 0.2225, 0.8154], ["La", 0.0688, 0.5556, 0.9485], ["Hf", 0.8658, 0.8178, 0.039], ["Hf", 0.7708, 0.3945, 0.864], ["O", 0.6844, 0.5146, 0.207], ["O", 0.9489, 0.2731, 0.1665], ["Hf", 0.237, 0.8643, 0.2343], ["Hf", 0.4742, 0.8717, 0.4087], ["O", 0.4509, 0.5835, 0.1771], ["Hf", 0.7011, 0.8573, 0.583], ["O", 0.7341, 0.8954, 0.402], ["O", 0.2536, 0.4411, 0.2137], ["Hf", 0.5599, 0.1905, 0.9014], ["La", 0.3653, 0.4273, 0.7806], ["O", 0.5696, 0.3773, 0.8859], ["O", 0.3765, 0.1058, 0.1373], ["O", 0.8791, 0.7022, 0.3323], ["Hf", 0.5444, 0.1802, 0.2014], ["Hf", 0.4579, 0.9776, 0.7064], ["O", 0.5247, 0.1467, 0.724], ["O", 0.7983, 0.2555, 0.5233], ["Hf", 0.4233, 0.3146, 0.4761], ["O", 0.9523, 0.5762, 0.596], ["O", 0.082, 0.8127, 0.3271], ["Hf", 0.3522, 0.6782, 0.0412], ["Hf", 0.3193, 0.3416, 0.0766], ["O", 0.5744, 0.0298, 0.2982], ["Hf", 0.095, 0.2656, 0.8348], ["Hf", 0.5826, 0.5513, 0.5641], ["Hf", 0.1114, 0.8656, 0.8912], ["O", 0.6155, 0.1107, 0.0515], ["O", 0.218, 0.7157, 0.9262], ["O", 0.7432, 0.3668, 0.042], ["O", 0.9508, 0.3842, 0.8644], ["Hf", 0.311, 0.0568, 0.9774], ["O", 0.7402, 0.4253, 0.6754], ["O", 0.9151, 0.4159, 0.3481], ["Hf", 0.6623, 0.2533, 0.643], ["O", 0.1198, 0.0357, 0.5359], ["O", 0.5191, 0.3791, 0.6212], ["O", 0.5585, 0.7802, 0.2798], ["O", 0.2616, 0.938, 0.7806], ["Hf", 0.639, 0.7062, 0.8335], ["O", 0.5921, 0.7286, 0.5022], ["O", 0.7562, 0.0442, 0.6132], ["O", 0.7201, 0.835, 0.9328], ["O", 0.8985, 0.8577, 0.5501], ["O", 0.4567, 0.5071, 0.4335], ["O", 0.3782, 0.2274, 0.9319], ["O", 0.3186, 0.1688, 0.495], ["La", 0.0165, 0.0859, 0.105], ["O", 0.0044, 0.7201, 0.0893], ["O", 0.131, 0.7256, 0.602], ["O", 0.5617, 0.976, 0.5341], ["O", 0.7184, 0.5626, 0.9156], ["O", 0.3339, 0.7506, 0.3659], ["O", 0.9626, 0.946, 0.9576]]}, "run_times": ["r²SCAN and HSE06 on the channel's crystal in our DFT code (8 atoms): 8 s on 16 vCPUs (Intel Xeon).", "melt, quench and vibrations of the glass with PET-MAD, 6 runs (106 atoms): 1,339 to 1,938 s each on 4 vCPUs (AMD EPYC).", "r²SCAN relaxation of the glass in our DFT code, 6 runs (106 atoms): 173 to 441 s each on 16 vCPUs (AMD EPYC, Intel Xeon).", "levels of the glass in our DFT code, once with HSE06 and twice with dielectric-dependent PBE0, 6 runs (106 atoms): 516 to 2,639 s each on 16 vCPUs (AMD EPYC, Intel Xeon).", "melt and quench of the insulator on the channel with PET-MAD, 10 runs (286 atoms): 1,060 to 1,628 s each on 16 vCPUs (AMD EPYC, Intel Xeon).", "r²SCAN relaxation of the stack in our DFT code, 10 runs (382 atoms): 290 to 804 s each on 16 vCPUs (AMD EPYC, Intel Xeon)."]}